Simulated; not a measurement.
{"formula": "MgIrO4", "space_group": "Pnc2", "property": "lattice thermal conductivity", "of": {"temperature_K": 600}, "method": {"name": "the phonons' Boltzmann equation with three-phonon, four-phonon and isotope scattering but none by electrons or spins, and wave-like tunnelling between branches, on forces from r²SCAN", "program": "The DFT code, phono3py 4.13 and FourPhonon 1.3, with our own scripts for the force constants", "known_error": "In our test on six metals, against the lattice's part in published calculations that have the electrons' scattering, three came within 15% and three were about 2 to 4 times too high, and four carbides and nitrides that we checked for their high values were 4 to 9 times too high."}, "notes": ["The crystal is taken as perfectly ordered, and any mixing of its elements on one kind of site, as in a solid solution, would usually lower the conductivity, and greatly if their masses differ widely.", "The conductivity is a mean over directions, for the perfect lattice as it is at 0 K, whether or not that survives to this temperature.", "The force constants were fitted to the forces in 58 randomly displaced supercells, without the long-range forces of Born charges, which need a gap.", "In r²SCAN the crystal has no gap, or one of under 0.1 eV. Heat that electrons carry, which is most of a good metal's, is left out, and so is their scattering of phonons. In our test, InAs, InSb and black phosphorus, whose calculated gaps are under 0.1 eV, came within 13% of their measured conductivities. Cu, TiC and θ-TaN came within 15% of the lattice's part in published calculations that have that scattering, but W was 4 times as high. Al was about 2 to 3.5 times as high as published even without it. TiN, HfN, TaC and NbC, which were checked for their high values, were 4 to 9 times as high as published lattice parts.", "The strongest bonds set the cubic forces' share, which says little of a loosely held atom.", "The carriers' medians are weighted by the heat that each mode carries, and that of the free path needn't be the product of the other two. These medians follow whichever modes still carry the heat, so more scattering can raise them.", "The carriers' speed along a direction is only its part that way, and the figures that name no direction are of the mean.", "Branches are counted from the lowest at each wavevector.", "The phonons' mesh has 891 wavevectors, and a listed mode's share of the heat is that of all its equivalent wavevectors together. The modes nearest Γ also stand for the longer waves that the mesh misses, so their shares, and those of the lowest frequencies, depend on the mesh.", "Tunnelling between branches is in the conductivity, and is left out of the shares of the heat and of the medians.", "The grains' walls are taken to scatter every phonon. The values by axis within one grain have the bulk crystal's tunnelling.", "An element's sites are numbered in the order in which the structure lists them.", "The heat capacity and the diffusivity too are the vibrations' alone.", "The supercells' electrons are smeared by 0.2 eV, which weakens any anomaly that comes from the Fermi surface.", "Wavevectors q are in the reciprocal axes of the conventional cell.", "The values leave out spin–orbit coupling.", "The remaining notes are on the crystal's structure and ground state.", "Without a U, r²SCAN can turn an insulating oxide or halide with moments into a metal.", "The magnetic orders were compared without spin–orbit coupling, which is strong on Ir, and can change which is lowest.", "r²SCAN can give a metal moments that are too large, or that the real one lacks, and can choose the wrong order."], "caution": "Some of these results are doubtful; see the notes after them.", "values": {"conductivity_W_per_m_K": 9.3, "conductivity_by_axis_W_per_m_K": {"a": 5.8, "b": 8.8, "c": 13}, "isotopically_pure_conductivity_W_per_m_K": 9.3, "conductivity_in_100_nm_grains_W_per_m_K": 6.4, "conductivity_by_axis_within_one_100_nm_grain_W_per_m_K": {"a": 3.7, "b": 6.4, "c": 9.2}, "frequency_below_which_heat_is_carried_in_100_nm_grains_cm-1": {"50%": 100, "90%": 226}, "percent_of_heat_by_the_lowest_three_branches_in_100_nm_grains": 67, "lattice_thermal_diffusivity_mm2_per_s": 2.6, "isochoric_heat_capacity_MJ_per_m3_K": 3.55, "heat_carriers": {"median_free_path_nm": 30, "median_speed_km_per_s": 3.2, "median_lifetime_ps": 8.0, "percent_of_heat_capacity_that_carries_half_the_heat": 1.2}, "heat_carriers_along_the_best_direction": {"median_speed_km_per_s": 2.6, "median_lifetime_ps": 6.7, "percent_of_heat_capacity_that_carries_half_the_heat": 0.84}, "heat_carriers_along_the_worst_direction": {"median_speed_km_per_s": 2.3, "median_lifetime_ps": 13, "percent_of_heat_capacity_that_carries_half_the_heat": 0.27}, "frequency_below_which_heat_is_carried_cm-1": {"50%": 84, "90%": 189}, "percent_of_heat_by_frequency_cm-1": {"0 to 50": 26, "50 to 100": 37, "100 to 150": 17, "150 to 200": 10, "200 to 250": 4, "250 to 300": 2, "over 300": 3}, "percent_of_heat_by_branch": {"1": 33, "2": 20, "3": 23, "4": 5, "5": 7, "6": 2, "7 to 36": 9}, "modes_that_carry_the_most_heat": [{"branch": 3, "at": "q = (0, 0, 1/9)", "equivalent_wavevectors": 2, "frequency_cm-1": 44, "speed_km_per_s": 6.5, "lifetime_ps": 52, "percent_of_heat": 3.1}, {"branch": 1, "at": "q = (0, 1/11, 1/9)", "equivalent_wavevectors": 4, "frequency_cm-1": 27, "speed_km_per_s": 2.9, "lifetime_ps": 110, "percent_of_heat": 2.3}, {"branch": 1, "at": "q = (1/9, 1/11, 1/9)", "equivalent_wavevectors": 8, "frequency_cm-1": 35, "speed_km_per_s": 3.3, "lifetime_ps": 40, "percent_of_heat": 2.0}, {"branch": 3, "at": "q = (0, 1/11, 0)", "equivalent_wavevectors": 2, "frequency_cm-1": 36, "speed_km_per_s": 5.2, "lifetime_ps": 50, "percent_of_heat": 1.9}, {"branch": 1, "at": "q = (1/9, 1/11, 0)", "equivalent_wavevectors": 4, "frequency_cm-1": 31, "speed_km_per_s": 3.0, "lifetime_ps": 77, "percent_of_heat": 1.9}, {"branch": 1, "at": "q = (1/9, 0, 1/9)", "equivalent_wavevectors": 4, "frequency_cm-1": 37, "speed_km_per_s": 3.7, "lifetime_ps": 44, "percent_of_heat": 1.6}, {"branch": 3, "at": "q = (1/9, 0, 1/9)", "equivalent_wavevectors": 4, "frequency_cm-1": 58, "speed_km_per_s": 5.6, "lifetime_ps": 18, "percent_of_heat": 1.5}, {"branch": 2, "at": "q = (1/9, 1/11, 1/9)", "equivalent_wavevectors": 8, "frequency_cm-1": 46, "speed_km_per_s": 3.7, "lifetime_ps": 21, "percent_of_heat": 1.3}], "heat_capacity_weighted_anharmonic_linewidth_percent_of_frequency": 2.1, "cubic_forces_at_classical_thermal_displacements_percent_of_harmonic": 20, "four_phonon_percent_of_heat_carrying_phonons_scattering": 6, "tunnelling_percent_of_conductivity": 4}, "structure": {"cell": {"a": 5.171, "b": 4.481, "c": 5.521}, "sites": [["Mg", "2a", 0, 0, 0], ["Ir", "2b", 0.5, 0, 0.2959], ["O", "4c", 0.1894, 0.2141, 0.2828], ["O", "4c", 0.3434, 0.745, 0.542]], "relaxed_in": "r²SCAN", "starting_structure": "a calculated one from the Alexandria database"}, "ground_state": {"method": "r²SCAN", "program": "dft", "energy_above_hull_meV_per_atom": 53, "magnetic_order": "antiferromagnetic"}, "notes_on_the_results": {"notes": ["The forces are those of the antiferromagnetic state that was calculated, at 0 K. Its spins then have less symmetry than the crystal, so the fit averages the force constants over their domains, and misses the harmonic forces by 2.6%. Heat that the spins carry is left out, and so is their scattering of phonons. That scattering would lower the lattice's part, above all where the spins are disordered.", "The conductivity would be 6% higher without four-phonon scattering, and unchanged in the relaxation-time approximation.", "Our own correction for the longest sound waves, which phono3py's mesh samples poorly, gives 10% of the conductivity.", "Tunnelling isn't calculated again for the mean values without four-phonon scattering, with one isotope of each element and in grains, but is held at 0.33 W/(m K).", "By the fitted force constants, the lowest optical mode at Γ is 172 cm⁻¹, moving the atoms mostly along a, with 85% of its kinetic energy on Ir and 10% on O; and the lowest mode of the waves that double the cell, at q = (1/2, 0, 0), is 71 cm⁻¹, moving the atoms mostly along c, with 84% of its kinetic energy on Ir and 16% on O (11% on O2).", "A separate calculation of its harmonic spectrum, by frozen waves, found no imaginary mode at its own wavevectors.", "The remaining notes are on the crystal's structure and ground state.", "A non-collinear magnetic order, of which none was calculated, is likely to be lower.", "In its magnetic order, a distortion shifts atoms by up to 0.01 Å, which is averaged out in the structure that is given.", "Spin–orbit coupling takes the ground state's density of states at the Fermi level from 0.10 to 0.15 per eV per atom."]}, "run_times": {"this_property": ["Drawing of randomly displaced supercells: 3 s on 4 vCPUs (AMD EPYC).", "r²SCAN single point, 62 runs (spin-polarised): from 64 s (72 atoms, 24 k-points) to 5.6 min (120 atoms, 36 k-points) on 16 vCPUs, summing to 2.4 h.", "phono3py and FourPhonon, phonon Boltzmann transport with three-phonon scattering and randomly sampled four-phonon processes, after a fit of force constants to given forces (12 atoms, 891 three-phonon q-points): 5.8 min on 16 vCPUs (AMD EPYC).", "Together these used 40 vCPU-hours."]}}